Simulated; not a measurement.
{"step": "Co(CH2CHCH2)(CO)3* → Co(CO)3* + CH2CHCH2*", "covered_by": "N(CH3)2*, 4 in the cell, or 2.6 a nm²", "face": "CoSi(100)", "about": "Part of a network of reactions for the thermal atomic layer deposition of CoSi on itself. The slab was cut from the crystal at rev-vdW-DF2's lattice (a = 4.419 Å), and is 7.5 Å thick, with its lowest 50% of atoms held and Co and Si outermost. In rev-vdW-DF2 it had the lowest surface energy, by only 1 to 3%, of 29 endings of 6 low-index faces that aren't polar, each in its smallest cell, at chemical potentials midway between those of the film's equilibria with its two neighbouring solids. In rev-vdW-DF2's tests of this slab with Cl, CO and an adatom, a finer k-mesh than the energies' moved an energy of adsorption by up to 0.008 eV (0.5%), a wider cell (where the site was the same) by 0.005 eV (0.3%), and more held layers by 0.01 eV (0.7%), where the percentages are of those energies' mean size. The clean slab has no moment in rev-vdW-DF2, but r²SCAN+rVV10 has a magnetic state that is 20 meV an atom lower, which isn't used.", "method": "Plane-wave PAW DFT in our DFT code. rev-vdW-DF2 made the structures and vibrations, from starts that learned potentials proposed, and r²SCAN+rVV10, optB88-vdW and RPBE are single points on those structures. optB88-vdW is close kin to rev-vdW-DF2, so their agreement shows little. RPBE has no dispersion, so it binds large fragments too weakly, to the slab and to each other. A star marks what is adsorbed. Energies are electronic, with no zero-point energy unless they say so. PET-MAD ran with D3 dispersion. The slab is Co64Si64, with its lowest 64 atoms held, in a cell of 1.56 nm² by 25 Å, with a dipole correction. Its k-mesh is 2×2 shifted for structures and 2×2 shifted for energies, which are extrapolated from a Gaussian smearing of 0.2 eV. Each energy had a search for lower electronic states. rev-vdW-DF2's also tested for a magnet, and the other methods have spin only where it found one. In a bond or a structure the slab's atoms are marked (s) and the layer's (l), and z is from the slab's highest atom under the layer alone. Atoms count as bonded within 1.22 times the sum of their covalent radii plus 0.1 Å, and hollows of different stacking aren't told apart. Wavenumbers are with the slab held still, so by the reduced mass the stretch of a bond to one of its atoms is too low, by up to about half where that atom is much the lighter. The layer is held still too, so the stretch of a heavy atom's bond to one of its light atoms can be several times too low. The layer's copies are spectators, and whatever the equation names is added to them. Every structure has that same count, which stay whole on the slab but are arranged anew, and its energy is taken against the layer alone, as its own search arranged it, which needn't be the lowest way. What is added can squeeze the spectators into the rest of a small cell, which can cost more than on a wide face at this coverage. Only a metal atom that is added, bare or in a complex, may bond to spectators, and not if one of its ligands is their like. Any other bond to one counts as another species, and so as another step. Whether such a layer would form, or last at a process's temperature, isn't tested here. Each reactant and product is at its lowest found, in a cell of its own with the whole layer. But Co(CH2CHCH2)(CO)3* was sought by landing the free molecule, so a lower form may lie behind a barrier. A path may pass through such a form, and the values still count from the given one.", "the_layer_alone_in_rev-vdW-DF2": {"copies_by_their_bonds": {"N to 1 Co and 1 Si": 4}}, "search": "The learned potential PET-MAD began 32 scans, tried tops in 64 further arrangements of the spectators, and refined the lowest. DFT tried 2 of its lowest paths, and a lower one may exist. Moves between sites, of the spectators too, are taken to be faster than the step.", "known_errors": ["Against 15 barriers of small molecules on Ru, Rh, Ir and NiAl, derived from measurements (three are those of functionals that match molecular beams, one of them RPBE), the mean absolute error was 0.41 eV (46% of the mean size) in rev-vdW-DF2, 0.50 (55%) in r²SCAN+rVV10, 0.35 (39%) in optB88-vdW and 0.16 (18%) in RPBE. On average rev-vdW-DF2 put the 7 from the gas 0.56 eV (77%) too low, the 5 splittings on the surface 0.29 eV (31%) too low and the 3 recombinations 0.28 eV (22%) too high. In rev-vdW-DF2, 29 differences between them of over 0.2 eV (0.87 on average) were 58% off, and 86% had the right sign. So rev-vdW-DF2 missed our pass mark (0.2 eV and 25%, with differences under 50% off and 85% right in sign). RPBE met it. Trends between faces are barely tested. No measured case had a halogen, a precursor or a large ligand, or was on Mo or a silicide.", "In all 26 whole reactions that were checked against tabulated enthalpies (of metal halides, carbonyls and RuO₄), all four methods put the way from the gaseous precursor to the film too far uphill, by a mean 1.6 to 1.9 eV a molecule (47% to 57% of the mean size). Their spread doesn't show this error, and how it's shared among the steps is unknown.", "That check is of clean faces. Among spectators only two values were checked, water's binding among O on Ru and CO's barrier to burning among O on Rh (with 0.44 of a layer, against the measured 0.5), and the mean absolute error was 0.18 eV (20% of the mean size) in rev-vdW-DF2, 0.33 (37%) in r²SCAN+rVV10, 0.18 (21%) in optB88-vdW and 0.27 (30%) in RPBE. These are too few for a pass.", "A lower arrangement may exist. A fragment that is no step's reactant has seldom had such a start.", "Of 161 random states and tops on covered faces, a search twice as long from another seed found one lower by over 0.1 eV for 29 (18%), by 1.12 eV at most, and only a higher one for 25. It found one for 1 of the 2 that had none.", "In 14 random cases with no spin in the narrower cells, VASP's r²SCAN+rVV10 gave the saddles' heights over their two ends within 0.008 eV of this program's on average (1.0% of their mean size), and 0.04 eV at worst."], "outcome": "On the lowest proposed path DFT couldn't converge this step's saddle, so the barrier is only an estimate, which may be too high or too low. The top is no stationary point: DFT relaxed it with its reacting coordinates held where PET-MAD's path was highest, and with springs on any other bond within the adsorbate that was about to part. ", "top_above_the_reactants_eV": {"clean": {"rev-vdW-DF2": 1.17, "r²SCAN+rVV10": 1.34, "optB88-vdW": 1.11, "RPBE": 1.1}}, "top_above_the_free_molecule_eV": {"clean": {"rev-vdW-DF2": -0.84, "r²SCAN+rVV10": -1.0, "optB88-vdW": -0.83, "RPBE": 0.93}}, "entrance": "PET-MAD pressed the molecule through the layer onto the slab and lifted it off in several ways, and DFT relaxed only the highest point of the lowest one or two, with the height of its centre held and springs that keep its bonds from stretching far, which can raise it. A point whose layer then moved by over 0.8 Å is passed over, so the easiest way in may be lower. It lay 4.9 Å from the slab, and at -0.13 eV against the free molecule in rev-vdW-DF2. So no clear barrier over the gas was seen, but the potential may hide one further in. The layer moved by up to 0.3 Å in that relaxation, so a point further in may lie higher.", "in_rev-vdW-DF2": {"apart": {"Co(CH2CHCH2)(CO)3*": "Co to 1 Co and 1 Si; C to 1 Co; C to 1 Co and 1 Si; O to 1 Co"}, "at_the_top": {"bonds_to_the_slab_Å": {"Co1–Si(s)": [2.32], "Co1–Co(s)": [2.48], "C10–Co(s)": [1.86], "C14–Co(s)": [2.07], "C14–Si(s)": [2.1], "O15–Co(s)": [2.09]}, "own_bonds_Å": {"Co1–C2": 2.03, "C2–C5": 1.45, "C5–C7": 1.36, "Co1–C10": 1.96, "C10–O11": 1.19, "Co1–C12": 1.73, "C12–O13": 1.16, "Co1–C14": 1.87, "C14–O15": 1.22}, "bader_charge_e": -1.08, "bader_charges_e": {"Co1": 0.49, "C2": -0.11, "C5": -0.03, "C7": -0.08, "C10": 0.65, "O11": -1.14, "C12": 0.93, "O13": -1.14, "C14": 0.35, "O15": -1.1}, "work_function_eV": {"the_layer_alone": 3.68, "with_it": 4.02}, "wavenumbers_cm-1": "67i 45 52 75 78 91 99 118 126 168 179 228 267 271 335 344 384 395 410 421 442 464 487 502 557 625 797 819 927 977 1013 1028 1176 1276 1386 1445 1544 1573 1721 1955 2999 3054 3059 3076 3154", "to_the_nearest_spectators_Å": ["H8–H(l) 1.97", "O11–H(l) 3.21", "O15–C(l) 3.24"]}}, "notes": ["Past the top further bonds part, to give Co(CO)2* + CH2CHCH2* + CO*, so the path doesn't end at the equation's products.", "In RPBE the reactant lies above the free molecule at this structure, so barriers and rates from that state mean little there."], "doubts": ["Some of these results are doubtful; see the notes after them."], "notes_on_the_results": {"doubts": ["In rev-vdW-DF2 2 of 5 starts of Co(CH2CHCH2)(CO)3* didn't stay as they were. The lowest of those became Co(CH2CHCH2)(CO)2* + CO*, 0.18 eV above the given state, which may be short-lived.", "Co(CH2CHCH2)(CO)3* on the clean face has a moment, but r²SCAN+rVV10 would make the whole slab a magnet. So that method ran without spin, and its energy includes rev-vdW-DF2's change with spin, of -0.00 eV.", "In rev-vdW-DF2 2 of 6 starts of Co(CH2CHCH2)(CO)3* on the clean face didn't stay as they were. The lowest of those became Co(CH2CHCH2)(CO)2* + CO*, 0.00 eV below the given state, which may be short-lived."]}, "run_times": ["a search for a fragment's layers with the learned potential PET-MAD (218 atoms): 4,322 s on 16 vCPUs (AMD EPYC).", "anneals by molecular dynamics, and relaxations with a learned potential, and not DFT (164 atoms): 59 s on one shared H100.", "relaxations with a learned potential, and not DFT (164 atoms): 1 s on one shared H100.", "rev-vdW-DF2 relaxation of a slab in our DFT code, 4 runs (164 atoms): 173 to 251 s each on 16 vCPUs (Intel Xeon).", "rev-vdW-DF2 single point on a slab in our DFT code, with a search for lower electronic states, 3 runs (164 to 179 atoms): 67 to 1,961 s each on 16 vCPUs (AMD EPYC, Intel Xeon).", "a search for a fragment's poses with the learned potential PET-MAD (143 atoms): 3,067 s on 16 vCPUs (AMD EPYC).", "a search for a step's saddles with the learned potential PET-MAD, 2 runs (143 to 179 atoms): 5,244 to 8,452 s each on 16 vCPUs (AMD EPYC, Intel Xeon).", "a search for a fragment's poses among spectators with the learned potential PET-MAD (179 atoms): 2,434 s on 16 vCPUs (Intel Xeon).", "rev-vdW-DF2 search for a saddle and its ends in our DFT code, with the learned potential PET-MAD choosing the steps (179 atoms): 12,771 s on 16 vCPUs (Intel Xeon).", "r²SCAN+rVV10 single point on a slab in our DFT code, with a search for lower electronic states, 2 runs (164 to 179 atoms): 267 to 449 s each on 16 vCPUs (AMD EPYC, Intel Xeon).", "optB88-vdW single point on a slab in our DFT code, with a search for lower electronic states, 2 runs (164 to 179 atoms): 106 to 109 s each on 16 vCPUs (Intel Xeon).", "RPBE single point on a slab in our DFT code, with a search for lower electronic states, 2 runs (164 to 179 atoms): 49 to 125 s each on 16 vCPUs (AMD EPYC, Intel Xeon).", "rev-vdW-DF2 force constants of an adsorbate by finite differences in our DFT code, 3 runs (179 atoms): 1,082 to 2,229 s each on 16 vCPUs (AMD EPYC, Intel Xeon)."]}